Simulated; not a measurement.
{"material": "Ge/In₀.₄₃₇₅Al₀.₅₆₂₅P₀.₈₇₅Sb₀.₁₂₅ on GaAs(110)", "family": "junctions between semiconductors of different families", "design": {"substrate": "GaAs", "face": "110", "first": "Ge", "second": "In0.4375Al0.5625P0.875Sb0.125"}, "junction": "Ge/In₀.₄₃₇₅Al₀.₅₆₂₅P₀.₈₇₅Sb₀.₁₂₅ on GaAs(110)", "substrate": "GaAs", "face": "110", "method": "VASP 6.6.1. Each layer is strained to the substrate's lattice and relaxed in r²SCAN+rVV10. Its band edges are HSE06's, plus the shift that spin–orbit coupling gives the valence edge in r²SCAN. A superlattice of the two, relaxed in r²SCAN, lines them up. An alloy's conduction edge is the centre of its lowest unfolded valley. In the second layer, high levels have a lower weight in that centre, which falls to nothing between 1.2 and 1.6 eV above the mean energy of the lower half of the valley's weight. In the second layer, the small cell gives only each valley's mean over its equivalent points, which is split as the same strain splits it in the parent crystals, by their HSE06 runs. A parent with no gap, or with no run under this sign of strain, takes a similar crystal's splitting. An alloy's valence edge comes from the centre of its cell's three top levels, split again by the standard three-band formula, with its parents' calculated splitting under this strain and the cell's own strength of spin–orbit coupling.", "check_against_measurements": {"summary": "Against 14 measured junctions between families, the barrier for holes missed by 0.38 eV on average and by up to 0.75. Ten have germanium or its tin alloy as one side, six of them from one laboratory, and all ten steps came out too large in size. Only two join a III–V to a II–VI, and both came out about 0.2 eV too small. The other two, with silicon and copper chloride, came out 0.6 eV too small, and silicon-rich layers were left out of these rules after that was seen. Ten were measured on (001), where the offset depends on the interface's make-up, and all were calculated on (110). Barriers for electrons missed by 0.34 on average, their changes were no better than predicting none, and the gaps weren't scored.", "properties": {"barrier for holes": {"bar": "missed, with values 0.38 eV off on average against a bar of 0.34, though its error in a change is 0.17 where predicting no change has 0.49", "least_change_taken_as_resolved": "0.65 eV"}}, "failed": {"barrier for electrons": "an error in a change of 0.34 eV, against a bar of 0.17 and 0.33 for predicting no change"}}, "limits": "The atoms are at rest and the interfaces abrupt. Each layer is taken as coherent and uniform, whether or not it could be grown so. This method's gaps are mostly too small, by up to about 0.3 eV in cubic III–V compounds, 0.5 in cubic II–VI ones and 0.9 in ZnO, so it can close a narrow gap that is really open. Real interfaces between families mix and dope each other, which is left out. Against the centre of the top levels in cells of 256 atoms, in r²SCAN without spin–orbit coupling, an alloy's valence edge was mostly within 0.04 eV, but up to 0.12 too low in alloys of very unlike anions, whose highest, partly localised level lay up to 0.18 above it. The small cell also mixes the valleys, so the conduction edge can lie 0.3 eV or more above the cell's lowest level, and is then uncertain by about 0.1. The check against measurements was made without the lower weight of high levels or the parents' splitting of the valleys, so it doesn't test those steps.", "definition": "A barrier is the step in energy that a carrier meets in passing from the first layer into the second, as the mean of the superlattice's two interfaces. For electrons it is the second layer's conduction edge less the first's, and for holes the first layer's valence edge less the second's.", "barriers_eV": {"HSE06": {"electrons": 0.053, "holes": 0.887}, "HSE06 with spin–orbit coupling": {"electrons": 0.053, "holes": 0.908}}, "alignment_as_calculated": "of type I, with both carriers in the first layer, though its smaller barrier is near enough to zero for the method's error to change the type", "first_layer": {"material": "Ge", "cell": "four atoms", "unstrained_a_by_Vegards_law_A": 5.65, "mean_strain_in_plane_percent": 0.02, "strain_along_growth_axis_percent": 0.04, "mean_tensile_stress_in_plane_GPa": -0.0, "mean_bond_lengths_A": {"Ge–Ge": 2.447}, "band_gap_eV": {"HSE06": 0.806, "HSE06 with spin–orbit coupling": 0.711}, "HSE06_valleys_above_conduction_edge_eV": {"L": [0.0, 0.0, -0.0, -0.0], "Γ": [0.08], "Δ": [0.24, 0.24, 0.24], "X": [0.44, 0.44, 0.44]}, "r2SCAN_splitting_of_top_two_valence_bands_eV": 0.002, "structure_before_relaxing": {"cell_A": [[3.996, 0.0, 0.0], [0.0, 5.651, 0.0], [0.0, 0.0, 3.995]], "symbols": ["Ge", "Ge", "Ge", "Ge"], "positions_A": [[0.0, 0.0, 0.999], [0.0, 1.413, 2.996], [1.998, 2.826, 2.996], [1.998, 4.238, 0.999]]}, "structure_after_relaxing": {"cell_A": [[3.996, 0.0, 0.0], [0.0, 5.651, 0.0], [0.0, 0.0, 3.997]], "symbols": ["Ge", "Ge", "Ge", "Ge"], "positions_A": [[0.0, 0.0, 0.999], [-0.0, 1.413, 2.998], [1.998, 2.826, 2.998], [1.998, 4.238, 0.999]]}}, "second_layer": {"material": "In0.4375Al0.5625P0.875Sb0.125", "cell": "one special quasirandom structure of 32 atoms", "unstrained_a_by_Vegards_law_A": 5.732, "mean_strain_in_plane_percent": -1.41, "strain_along_growth_axis_percent": 0.68, "mean_tensile_stress_in_plane_GPa": -2.0, "mean_bond_lengths_A": {"Al–P": 2.376, "Al–Sb": 2.583, "In–P": 2.533, "In–Sb": 2.71}, "band_gap_eV": {"HSE06": 1.746, "HSE06 with spin–orbit coupling": 1.672}, "HSE06_valleys_above_conduction_edge_eV": {"X": [0.12, 0.12, 0.0], "Δ": [0.22, 0.22, 0.11], "Γ": [0.48], "L": [0.79, 0.79, 0.55, 0.55]}, "splitting_of_top_two_valence_bands_from_its_parents_under_this_strain_eV": 0.096, "small_cells_own_highest_level_above_the_valence_edge_eV": 0.06, "structure_before_relaxing": {"cell_A": [[7.992, 0.0, 0.0], [0.0, 11.302, 0.0], [0.0, 0.0, 8.176]], "symbols": ["In", "P", "In", "P", "In", "Sb", "Al", "P", "In", "P", "In", "P", "Al", "P", "Al", "P", "In", "P", "Al", "Sb", "Al", "P", "Al", "P", "Al", "P", "In", "P", "Al", "P", "Al", "P"], "positions_A": [[0.0, 0.0, 1.022], [0.0, 1.413, 3.066], [1.998, 2.826, 3.066], [1.998, 4.238, 1.022], [0.0, 0.0, 5.11], [0.0, 1.413, 7.154], [1.998, 2.826, 7.154], [1.998, 4.238, 5.11], [0.0, 5.651, 1.022], [0.0, 7.064, 3.066], [1.998, 8.476, 3.066], [1.998, 9.889, 1.022], [0.0, 5.651, 5.11], [0.0, 7.064, 7.154], [1.998, 8.476, 7.154], [1.998, 9.889, 5.11], [3.996, 0.0, 1.022], [3.996, 1.413, 3.066], [5.994, 2.826, 3.066], [5.994, 4.238, 1.022], [3.996, 0.0, 5.11], [3.996, 1.413, 7.154], [5.994, 2.826, 7.154], [5.994, 4.238, 5.11], [3.996, 5.651, 1.022], [3.996, 7.064, 3.066], [5.994, 8.476, 3.066], [5.994, 9.889, 1.022], [3.996, 5.651, 5.11], [3.996, 7.064, 7.154], [5.994, 8.476, 7.154], [5.994, 9.889, 5.11]]}, "structure_after_relaxing": {"cell_A": [[7.992, 0.0, 0.0], [0.0, 11.302, 0.0], [0.0, 0.0, 8.161]], "symbols": ["In", "P", "In", "P", "In", "Sb", "Al", "P", "In", "P", "In", "P", "Al", "P", "Al", "P", "In", "P", "Al", "Sb", "Al", "P", "Al", "P", "Al", "P", "In", "P", "Al", "P", "Al", "P"], "positions_A": [[-0.023, -0.085, 1.095], [-0.064, 1.442, 3.104], [2.035, 2.888, 3.1], [2.136, 4.275, 0.939], [0.007, -0.13, 5.06], [0.033, 1.599, 7.134], [2.181, 3.018, 7.105], [2.017, 4.384, 5.185], [0.096, 5.751, 0.954], [0.015, 6.976, 3.181], [2.045, 8.45, 3.115], [2.024, 9.756, 0.937], [-0.006, 5.659, 5.143], [0.003, 7.177, 6.994], [2.029, 8.456, 7.097], [2.138, 9.858, 5.198], [4.012, 0.038, 0.969], [4.067, 1.34, 3.188], [5.97, 2.748, 3.249], [5.883, 4.158, 1.046], [3.99, -0.005, 5.135], [3.964, 1.472, 6.994], [5.818, 2.896, 6.949], [5.972, 4.311, 5.076], [3.901, 5.787, 0.988], [3.965, 6.866, 3.079], [5.935, 8.406, 3.098], [5.959, 9.724, 0.932], [3.999, 5.674, 5.119], [3.986, 7.064, 7.11], [5.958, 8.434, 7.109], [5.857, 9.841, 5.2]]}}, "superlattice_before_relaxing": {"cell_A": [[7.992, 0.0, 0.0], [0.0, 11.302, 0.0], [0.0, 0.0, 32.31]], "symbols": ["Ge", "Ge", "Ge", "Ge", "Ge", "Ge", "Ge", "Ge", "Ge", "Ge", "Ge", "Ge", "Ge", "Ge", "Ge", "Ge", "Ge", "Ge", "Ge", "Ge", "Ge", "Ge", "Ge", "Ge", "Ge", "Ge", "Ge", "Ge", "Ge", "Ge", "Ge", "Ge", "Ge", "Ge", "Ge", "Ge", "Ge", "Ge", "Ge", "Ge", "Ge", "Ge", "Ge", "Ge", "Ge", "Ge", "Ge", "Ge", "Ge", "Ge", "Ge", "Ge", "Ge", "Ge", "Ge", "Ge", "Ge", "Ge", "Ge", "Ge", "Ge", "Ge", "Ge", "Ge", "In", "P", "In", "P", "In", "Sb", "Al", "P", "In", "P", "In", "P", "Al", "P", "Al", "P", "In", "P", "Al", "Sb", "Al", "P", "Al", "P", "Al", "P", "In", "P", "Al", "P", "Al", "P", "In", "P", "In", "P", "In", "Sb", "Al", "P", "In", "P", "In", "P", "Al", "P", "Al", "P", "In", "P", "Al", "Sb", "Al", "P", "Al", "P", "Al", "P", "In", "P", "Al", "P", "Al", "P"], "positions_A": [[0.0, 0.0, 0.999], [0.0, 1.413, 2.998], [1.998, 2.826, 2.998], [1.998, 4.238, 0.999], [0.0, 0.0, 4.996], [0.0, 1.413, 6.994], [1.998, 2.826, 6.994], [1.998, 4.238, 4.996], [0.0, 0.0, 8.993], [0.0, 1.413, 10.991], [1.998, 2.826, 10.991], [1.998, 4.238, 8.993], [0.0, 0.0, 12.99], [0.0, 1.413, 14.988], [1.998, 2.826, 14.988], [1.998, 4.238, 12.99], [0.0, 5.651, 0.999], [0.0, 7.064, 2.998], [1.998, 8.477, 2.998], [1.998, 9.889, 0.999], [0.0, 5.651, 4.996], [0.0, 7.064, 6.994], [1.998, 8.477, 6.994], [1.998, 9.889, 4.996], [0.0, 5.651, 8.993], [0.0, 7.064, 10.991], [1.998, 8.477, 10.991], [1.998, 9.889, 8.993], [0.0, 5.651, 12.99], [0.0, 7.064, 14.988], [1.998, 8.477, 14.988], [1.998, 9.889, 12.99], [3.996, 0.0, 0.999], [3.996, 1.413, 2.998], [5.994, 2.826, 2.998], [5.994, 4.238, 0.999], [3.996, 0.0, 4.996], [3.996, 1.413, 6.994], [5.994, 2.826, 6.994], [5.994, 4.238, 4.996], [3.996, 0.0, 8.993], [3.996, 1.413, 10.991], [5.994, 2.826, 10.991], [5.994, 4.238, 8.993], [3.996, 0.0, 12.99], [3.996, 1.413, 14.988], [5.994, 2.826, 14.988], [5.994, 4.238, 12.99], [3.996, 5.651, 0.999], [3.996, 7.064, 2.998], [5.994, 8.477, 2.998], [5.994, 9.889, 0.999], [3.996, 5.651, 4.996], [3.996, 7.064, 6.994], [5.994, 8.477, 6.994], [5.994, 9.889, 4.996], [3.996, 5.651, 8.993], [3.996, 7.064, 10.991], [5.994, 8.477, 10.991], [5.994, 9.889, 8.993], [3.996, 5.651, 12.99], [3.996, 7.064, 14.988], [5.994, 8.477, 14.988], [5.994, 9.889, 12.99], [7.969, 11.217, 17.082], [7.927, 1.442, 19.091], [2.035, 2.888, 19.088], [2.136, 4.275, 16.926], [0.007, 11.172, 21.048], [0.033, 1.599, 23.122], [2.181, 3.018, 23.092], [2.017, 4.384, 21.173], [0.096, 5.751, 16.942], [0.015, 6.976, 19.168], [2.045, 8.45, 19.102], [2.024, 9.756, 16.925], [7.986, 5.659, 21.13], [0.003, 7.177, 22.982], [2.029, 8.456, 23.084], [2.138, 9.858, 21.186], [4.012, 0.038, 16.957], [4.067, 1.34, 19.175], [5.97, 2.748, 19.237], [5.883, 4.158, 17.034], [3.99, 11.297, 21.122], [3.964, 1.472, 22.982], [5.818, 2.896, 22.936], [5.972, 4.311, 21.063], [3.901, 5.787, 16.975], [3.965, 6.866, 19.066], [5.935, 8.406, 19.086], [5.959, 9.724, 16.919], [3.999, 5.674, 21.106], [3.986, 7.064, 23.098], [5.958, 8.434, 23.096], [5.857, 9.841, 21.188], [7.969, 11.217, 25.244], [7.927, 1.442, 27.252], [2.035, 2.888, 27.249], [2.136, 4.275, 25.088], [0.007, 11.172, 29.209], [0.033, 1.599, 31.283], [2.181, 3.018, 31.254], [2.017, 4.384, 29.334], [0.096, 5.751, 25.103], [0.015, 6.976, 27.33], [2.045, 8.45, 27.264], [2.024, 9.756, 25.086], [7.986, 5.659, 29.291], [0.003, 7.177, 31.143], [2.029, 8.456, 31.246], [2.138, 9.858, 29.347], [4.012, 0.038, 25.118], [4.067, 1.34, 27.336], [5.97, 2.748, 27.398], [5.883, 4.158, 25.195], [3.99, 11.297, 29.284], [3.964, 1.472, 31.143], [5.818, 2.896, 31.098], [5.972, 4.311, 29.224], [3.901, 5.787, 25.137], [3.965, 6.866, 27.227], [5.935, 8.406, 27.247], [5.959, 9.724, 25.081], [3.999, 5.674, 29.268], [3.986, 7.064, 31.259], [5.958, 8.434, 31.258], [5.857, 9.841, 29.349]]}, "superlattice_after_relaxing": {"cell_A": [[7.992, 0.0, 0.0], [0.0, 11.302, 0.0], [0.0, 0.0, 32.31]], "symbols": ["Ge", "Ge", "Ge", "Ge", "Ge", "Ge", "Ge", "Ge", "Ge", "Ge", "Ge", "Ge", "Ge", "Ge", "Ge", "Ge", "Ge", "Ge", "Ge", "Ge", "Ge", "Ge", "Ge", "Ge", "Ge", "Ge", "Ge", "Ge", "Ge", "Ge", "Ge", "Ge", "Ge", "Ge", "Ge", "Ge", "Ge", "Ge", "Ge", "Ge", "Ge", "Ge", "Ge", "Ge", "Ge", "Ge", "Ge", "Ge", "Ge", "Ge", "Ge", "Ge", "Ge", "Ge", "Ge", "Ge", "Ge", "Ge", "Ge", "Ge", "Ge", "Ge", "Ge", "Ge", "In", "P", "In", "P", "In", "Sb", "Al", "P", "In", "P", "In", "P", "Al", "P", "Al", "P", "In", "P", "Al", "Sb", "Al", "P", "Al", "P", "Al", "P", "In", "P", "Al", "P", "Al", "P", "In", "P", "In", "P", "In", "Sb", "Al", "P", "In", "P", "In", "P", "Al", "P", "Al", "P", "In", "P", "Al", "Sb", "Al", "P", "Al", "P", "Al", "P", "In", "P", "Al", "P", "Al", "P"], "positions_A": [[0.004, -0.063, 1.142], [0.003, 1.524, 2.995], [1.995, 2.962, 2.941], [2.041, 4.343, 0.918], [0.002, 0.146, 5.001], [0.003, 1.552, 6.982], [2.0, 2.961, 6.972], [1.993, 4.352, 4.958], [0.002, 0.128, 8.955], [-0.003, 1.544, 10.938], [1.996, 2.961, 10.975], [2.001, 4.377, 8.971], [0.016, 0.12, 12.913], [0.031, 1.517, 14.885], [2.02, 2.936, 14.933], [2.004, 4.402, 12.969], [0.001, 5.726, 0.921], [0.001, 7.199, 2.909], [2.007, 8.613, 2.982], [2.021, 9.881, 0.903], [0.001, 5.777, 4.914], [0.002, 7.195, 6.923], [2.003, 8.608, 6.962], [1.993, 10.028, 4.972], [-0.001, 5.786, 8.928], [-0.004, 7.194, 10.932], [2.0, 8.593, 10.963], [2.002, 10.018, 8.968], [0.004, 5.808, 12.945], [0.016, 7.204, 14.95], [2.02, 8.588, 14.95], [2.007, 10.017, 12.953], [3.995, 0.061, 0.937], [3.996, 1.544, 2.907], [5.999, 2.959, 2.932], [5.952, 4.349, 0.916], [3.997, 0.132, 4.92], [3.996, 1.544, 6.925], [5.995, 2.956, 6.954], [6.002, 4.35, 4.946], [3.997, 0.136, 8.929], [4.0, 1.555, 10.922], [5.998, 2.972, 10.945], [5.994, 4.374, 8.943], [3.983, 0.127, 12.901], [3.984, 1.487, 14.907], [5.994, 2.835, 14.796], [5.991, 4.404, 12.935], [3.996, 5.794, 1.001], [3.997, 7.218, 2.987], [5.987, 8.615, 2.982], [5.973, 9.89, 0.906], [3.998, 5.754, 4.948], [3.998, 7.186, 6.945], [5.993, 8.607, 6.968], [6.002, 10.028, 4.975], [4.0, 5.788, 8.958], [4.004, 7.198, 10.961], [5.996, 8.615, 10.985], [5.994, 10.02, 8.974], [3.994, 5.815, 12.977], [3.969, 7.116, 15.056], [5.964, 8.537, 14.967], [5.987, 10.029, 12.997], [7.966, 11.289, 16.957], [7.92, 1.316, 19.111], [2.028, 2.741, 19.153], [2.076, 4.12, 16.978], [0.004, 11.024, 21.056], [0.027, 1.463, 23.133], [2.179, 2.882, 23.123], [2.018, 4.262, 21.219], [0.098, 5.683, 17.041], [0.014, 6.853, 19.279], [2.035, 8.324, 19.113], [1.995, 9.761, 17.002], [7.985, 5.53, 21.219], [0.003, 7.047, 23.058], [2.027, 8.326, 23.12], [2.141, 9.717, 21.214], [4.018, -0.009, 17.038], [4.07, 1.223, 19.287], [5.972, 2.611, 19.3], [5.913, 4.039, 17.089], [3.99, 11.159, 21.2], [3.962, 1.338, 23.051], [5.812, 2.765, 22.975], [5.967, 4.193, 21.11], [3.869, 5.621, 17.039], [3.962, 6.729, 19.113], [5.942, 8.276, 19.1], [5.993, 9.714, 16.998], [3.994, 5.555, 21.164], [3.986, 6.94, 23.148], [5.958, 8.303, 23.127], [5.85, 9.699, 21.216], [7.965, 11.098, 25.277], [7.93, 1.315, 27.3], [2.036, 2.757, 27.253], [2.135, 4.145, 25.108], [-0.007, 11.078, 29.287], [-0.003, 1.496, 31.398], [2.184, 2.885, 31.257], [2.018, 4.235, 29.333], [0.091, 5.613, 25.168], [0.021, 6.849, 27.393], [2.041, 8.338, 27.282], [2.02, 9.637, 25.11], [7.981, 5.506, 29.335], [-0.007, 7.008, 31.215], [2.018, 8.341, 31.25], [2.126, 9.751, 29.362], [4.013, -0.093, 25.182], [4.065, 1.212, 27.399], [5.97, 2.608, 27.44], [5.876, 4.022, 25.239], [4.004, 11.172, 29.349], [4.001, 1.359, 31.233], [5.809, 2.897, 31.257], [5.973, 4.157, 29.265], [3.897, 5.657, 25.175], [3.959, 6.745, 27.26], [5.941, 8.27, 27.247], [5.96, 9.602, 25.099], [4.005, 5.526, 29.282], [4.006, 6.979, 31.232], [5.976, 8.355, 31.253], [5.865, 9.714, 29.329]]}, "run_times": ["r²SCAN+rVV10 relaxation of a strained layer in VASP, 2 runs (4 to 32 atoms): 121 to 1,550 s each on 16 vCPUs (AMD EPYC).", "r²SCAN and HSE06 levels of a strained layer in VASP, 2 runs (4 to 32 atoms): 413 to 1,086 s each on 16 vCPUs (AMD EPYC, Intel Xeon).", "r²SCAN levels of a strained layer, without and with spin–orbit coupling, in VASP, 2 runs (4 to 32 atoms): 45 to 313 s each on 16 vCPUs (AMD EPYC).", "r²SCAN relaxation of the superlattice in VASP (128 atoms): 1,935 s on 60 vCPUs (Intel Xeon)."]}